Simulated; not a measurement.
{"formula": "Sr5Cu2In", "space_group": "I4/mcm", "property": "electric field gradients and quadrupole couplings", "method": {"name": "r²SCAN", "program": "dft", "known_error": "In our tests on 74 crystals, 83 quadrupole couplings of various elements lay typically 10% from the measured ones, and within 25% four times in five, though small ones can be far off."}, "notes": ["The gradients are for atoms at rest. Vzz is the tensor's principal value of largest size. A coupling is the size of eQVzz/h, for the isotope's tabulated quadrupole moment Q (Stone, IAEA, INDC(NDS)-0833, 2021). A site's number counts its element's sites in the structure's order.", "Spin–orbit coupling is left out, which can move the gradients at and beside In. In our tests it moved some heavy elements' by next to nothing, and Bi's in Bi₂Se₃ by over half."], "caution": "Some of these results are doubtful; see the notes after them.", "structure": {"cell": {"a": 8.426, "c": 15.752}, "sites": [["Sr", "4c", 0, 0, 0], ["Sr", "16l", 0.1734, 0.6734, 0.1401], ["Cu", "8h", 0.3974, 0.8974, 0], ["In", "4a", 0, 0, 0.25]], "relaxed_in": "r²SCAN", "starting_structure": "a calculated one from the Alexandria database"}, "values": {"sites": {"Sr1": {"Vzz_1e21_V_per_m2": 0.05, "asymmetry": 0.0, "isotope": "87Sr", "quadrupole_coupling_size_MHz": 0.381, "highest_NQR_line_MHz": 0.063}, "Sr2": {"Vzz_1e21_V_per_m2": 2.71, "asymmetry": 0.21, "isotope": "87Sr", "quadrupole_coupling_size_MHz": 20.0, "highest_NQR_line_MHz": 3.32}, "Cu": {"Vzz_1e21_V_per_m2": -2.33, "asymmetry": 0.87, "Vzz_axis": "at right angles to c (towards a neighbouring Cu)", "isotope": "63Cu", "quadrupole_coupling_size_MHz": 12.4, "highest_NQR_line_MHz": 6.91}, "In": {"Vzz_1e21_V_per_m2": null}}}, "ground_state": {"method": "r²SCAN", "program": "dft", "energy_above_hull_meV_per_atom": 34, "magnetic_order": "none"}, "notes_on_the_results": {"notes": ["In 10²¹ V/m², Vzz comes out as −0.16 (asymmetry 0.00) at In. That isn't given as a value, since it changes much with the k-points.", "By Löwdin's projections, Cu's d orbitals hold 9.79 electrons, and dxy + dx²−y² − (dxz + dyz)/2 − dz² is +0.01, with z along the axis of Vzz. These counts move charge from anions to cations, so they compare only between sites with like neighbours, and to about 0.03 electron. A positive imbalance makes Vzz more positive, but uneven p orbitals, which aren't counted, often outweigh it.", "At Sr1 and Sr2, a coarser mesh of k-points may change the gradient by up to a quarter, or by 0.04 × 10²¹ V/m² where it is small.", "Where the asymmetry is near 1, Vzz's sign and axis say little."]}, "run_times": {"this_property": ["r²SCAN single point with electric field gradients, 2 runs (16 atoms): 13 s (200 k-points) and 39 s (392 k-points) on 16 vCPUs (Intel Xeon).", "r²SCAN single point (16 atoms, 200 k-points): 10 s on 16 vCPUs (AMD EPYC).", "Together these used 17 vCPU-minutes."]}}